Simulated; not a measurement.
{"property": "capture of carriers at a defect's level", "host": "zinc-blende ZnTe", "formula": "ZnTe", "space_group": "F-43m", "defect": "Ge on a site of Zn", "symbol": "Ge_Zn", "level": "(+1/0)", "series": ["Capture at the levels of Ge_Zn in zinc-blende ZnTe", "Capture at the (+1/0) level of Ge_Zn in zinc-blende ZnTe, alone and with a neighbouring defect", "Capture at the (+1/0) level of defects on a site of Zn in zinc-blende ZnTe", "Capture at the (+1/0) level of Ge on a cation's site, in several hosts"], "method": "Every value is calculated by DFT, and not measured, in our plane-wave PAW DFT code. Each is under its method's name: the screened hybrid HSE06; DD-r²SCAN, which is r²SCAN with a share of 1/ε∞ = 0.127 of unscreened exact exchange; the middle-range hybrid HISS; or plain r²SCAN, whose gap is too narrow. The cell has 216 sites, on r²SCAN's lattice, with one mean-value k-point and smooth cutoffs centred on 330 eV (HSE06 and HISS) and 540 eV (DD-r²SCAN and r²SCAN). The defect's runs and the band edges take large frozen cores for Te. Each charge's start came from a search of many sites, shapes and spins in r²SCAN and HSE06. HSE06 relaxed those starts. To find two states that a downhill path joins, one charge's structure is then given the other charge and relaxed. Each method relaxed both states at those spins, and followed each along the line through the minima, with closed shells kept unpolarised. Lower electronic states were searched for at both minima's structures, and not at the other points. The points take a looser SCF tolerance than the default, which moved a test's energy by under 0.2 meV. Where the carrier leaves its orbital on the defect, the difference of the two curves is extended as a straight line. Levels have Kumagai and Oba's correction (Phys. Rev. B 89, 195205), and count from that method's own band edges. The ions beyond the cell are added, as a second vibration that a point charge displaces, to the relaxation energies, Huang–Rhys factors, light, barriers and cross-sections. Cross-sections follow Alkauskas, Yan and Van de Walle (Phys. Rev. B 90, 075202), on each method's anharmonic curves. All take HSE06's electron–phonon coupling with the bands within 26 meV of the edge, uncorrected for the cell's charge, and a point charge's Sommerfeld factor at HSE06's harmonic mean mass. That analysis is by our own code. There is no spin–orbit coupling, dispersion term, vibrational entropy or narrowing of the gap by vibrations.", "lab_check": {"result": "This kind missed most of the marks that were set before it was compared with measurements. Only its levels passed. The figures are HSE06's, mostly for Si, Ge and GaN, and no gate oxide or silicon nitride was checked.", "levels": "Passed in HSE06 and DD-r²SCAN, and missed in the other two. 55 of 57 were found, and missed by 0.13 eV on average (10% of the gap), and by up to 0.67. DD-r²SCAN's missed by 0.13, HISS's by 0.18 and r²SCAN's by 0.28. Differences within a host missed by 0.14 eV, which is 90% of their mean size, though those over 0.2 eV had the right sign in 93% of pairs. The only three in oxides (Ga₂O₃ and ZnO) were all about 0.4 eV too shallow (34 to 71% of their depth). HSE06's gaps of GaN and AlN are 8% too narrow, and the other hybrids' 5 to 16% too wide. Oxides' gaps may be further off.", "relaxation_energies": "Missed. 20 were too large by 0.17 eV on average (53% of the measured mean), as an offset and not a factor, and the other hybrids' were larger still. In GaN about 0.07 eV of that comes from how the measured ones are defined. Changes within a host were good to 28%, and those over 0.1 eV had the right sign in 96% of pairs. Ten phonon energies were 37% too low, largely as they leave out the ions beyond the cell.", "light": "Missed. All 16 energies were too low, by 0.45 eV on average (17%; DD-r²SCAN's missed by 12% and HISS's by 11%) and by up to 1.3 in ZnO, though changes over 0.2 eV within a host all had the right sign. Ten widths in GaN were within 11% on average, but their order was unreliable.", "cross_sections": "Missed badly. 30 of 44 got a value. The 16 that release under three times their relaxation energy were off by a median factor of 10, and by up to 10⁵. The other 14 were off by a median factor of about 6,000, and by up to 10¹⁰ or more, nearly all too low, as were all 7 at attractive centres.", "barriers": "Missed. The cross-sections' own had a value for only 11, which missed by 0.02 eV on average, or as much as their size. Of the 16 classical barriers on the curves, 8 were under 0.1 eV, and the rest were 0.12 to 2.3 eV. So a high barrier or a small cross-section here doesn't show that the real capture is slow."}, "known_error": "A random sample, of 69 levels of 25 defects, was repeated in HSE06 in a cell about twice as large, at one k-point. In gaps over 2 eV the levels moved by 0.3% of the gap on average, the relaxation energies by 1.5% of their mean and the barriers by 5% of theirs. In narrower gaps those were 1.3%, 7% and 27%, the last mostly in a few cases. Cross-sections typically moved under twofold, but at worst by over 10⁵ (in Ge). By the later, fuller set of those repeats, about one in nine distances between the minima, and one in seven Huang–Rhys factors, moved by 10% or more. Searching 26 crossings in all coordinates changed their barriers by about 20% of their mean, and lowered 5 by over 0.1 eV. In a small cell, VASP's HSE06 repeated 172 sums of the two relaxation energies to 0.3% of their mean in the wider gaps, and to 0.5% in the narrower. In one more it ended in another electronic state, and was 55% higher. A barrier that rests on an extended curve is rough. Searching 47 defects again, with three times the random moves, found a state that was over 0.1 eV lower at 5 of their 154 stable charges (3%), all in oxides.", "definitions": "Q is the mass-weighted distance along the straight line from the higher charge's minimum (x = 0) to the lower's (x = 1). A charge's relaxation energy is its energy at the other's structure above its own minimum. Its phonon energy is from the cell's curvature along Q about that minimum, and its Huang–Rhys factor counts the phonons in its relaxation. A barrier on the curves is the least classical energy at which the two states meet, with the carrier at its band's edge. Tunnelling or a crossing off the line can make a real activation energy far lower, and a repulsive centre's field adds to it. Marcus's is (released − λ)²/4λ, for the mean relaxation energy λ, where the two are within twofold. A capture is inverted if it releases more than the final charge's relaxation energy. Light's energies are vertical ones, between the level and that band's edge. They're given where they lie in the gap and both charges keep the carrier on the defect, and don't show that it glows. A width is at half height, for a Gaussian. It takes one vibration along the line for all those in the cell, and so is narrower than they would give wherever soft and stiff ones both take part. A cross-section is for direct capture by many phonons alone, into one final structure, and is the coefficient over √(3kT/m), with the density-of-states mass. It leaves out capture through excited or hydrogen-like states, other vibrations, Auger capture and light, so a real one can be far larger. The carrier is taken to be in its band, though many oxides trap holes by themselves. A host's atom between the sites, with an empty site beside it, has sometimes just swung aside by about 1 Å, with its bonds whole. A small v is a vacancy.", "band_gap_eV": {"HSE06": 2.24, "DD-r²SCAN": 2.49, "HISS": 2.63, "r²SCAN": 1.8}, "level_above_valence_band_eV": {"HSE06": 0.84, "DD-r²SCAN": 0.93, "HISS": 1.0, "r²SCAN": 0.58}, "distance_between_the_minima_u½Å": {"HSE06": 3.07, "DD-r²SCAN": 3.06, "HISS": 3.18, "r²SCAN": 2.89}, "longest_move_of_an_atom_Å": {"HSE06": 0.12, "DD-r²SCAN": 0.11, "HISS": 0.12, "r²SCAN": 0.11}, "part_of_each_relaxation_energy_from_ions_beyond_the_cell_eV": 0.04, "states": [{"charge": 1, "net_spin_μB": 1, "structure_in_HSE06": "One Ge lies on a 4-fold site of Zn, with 4 Te at 2.74 to 2.75 Å.", "relaxation_energy_eV": {"HSE06": 0.25, "DD-r²SCAN": 0.25, "HISS": 0.27, "r²SCAN": 0.21}, "phonon_energy_meV": {"HSE06": 14, "DD-r²SCAN": 14, "HISS": 14, "r²SCAN": 14}, "Huang_Rhys_factor": {"HSE06": 16.0, "DD-r²SCAN": 16.0, "HISS": 18.0, "r²SCAN": 14.0}}, {"charge": 0, "net_spin_μB": 0, "structure_in_HSE06": "One Ge lies on a 4-fold site of Zn, with 4 Te at 2.84 to 2.85 Å.", "relaxation_energy_eV": {"HSE06": 0.27, "DD-r²SCAN": 0.27, "HISS": 0.3, "r²SCAN": 0.24}, "phonon_energy_meV": {"HSE06": 14, "DD-r²SCAN": 14, "HISS": 15, "r²SCAN": 14}, "Huang_Rhys_factor": {"HSE06": 18.0, "DD-r²SCAN": 18.0, "HISS": 20.0, "r²SCAN": 16.0}}], "electron_capture": {"reaction": "Ge_Zn(+1) + e⁻ → Ge_Zn(0)", "centre": "attractive", "energy_released_eV": {"HSE06": 1.4, "DD-r²SCAN": 1.56, "HISS": 1.63, "r²SCAN": 1.22}, "Marcus's_barrier_eV": {"HSE06": 1.26, "DD-r²SCAN": 1.63, "HISS": 1.57, "r²SCAN": 1.09}, "emitted_light_eV": {"HSE06": 1.13, "DD-r²SCAN": 1.29, "HISS": 1.33, "r²SCAN": 0.98}, "its_width_at_0_K_eV": {"HSE06": 0.16, "DD-r²SCAN": 0.16, "HISS": 0.17, "r²SCAN": 0.15}, "absorbed_light_that_frees_the_carrier_eV": {"HSE06": 1.65, "DD-r²SCAN": 1.81, "HISS": 1.91, "r²SCAN": 1.43}, "doubts_on_the_cross_section": "In HSE06 the capture releases over three times its relaxation energy, where one vibration gives far too little, and other routes usually take over. An attractive centre often captures much faster through its hydrogen-like states.", "direct_multiphonon_cross_section_at_300_K_cm²": {"HSE06": "under 1e-24", "DD-r²SCAN": "under 1e-24", "HISS": "under 1e-24", "r²SCAN": "under 1e-24"}, "in_HSE06": {"coupling_eV_per_u½Å": 0.015, "coupling_taken_at": "Ge_Zn(0)", "Sommerfeld_factor_at_300_K": 5.4}}, "hole_capture": {"reaction": "Ge_Zn(0) + h⁺ → Ge_Zn(+1)", "centre": "neutral", "energy_released_eV": {"HSE06": 0.84, "DD-r²SCAN": 0.93, "HISS": 1.0, "r²SCAN": 0.58}, "Marcus's_barrier_eV": {"HSE06": 0.33, "DD-r²SCAN": 0.44, "HISS": 0.43, "r²SCAN": 0.14}, "emitted_light_eV": {"HSE06": 0.6, "DD-r²SCAN": 0.69, "HISS": 0.72, "r²SCAN": 0.37}, "its_width_at_0_K_eV": {"HSE06": 0.14, "DD-r²SCAN": 0.14, "HISS": 0.15, "r²SCAN": 0.13}, "absorbed_light_that_frees_the_carrier_eV": {"HSE06": 1.11, "DD-r²SCAN": 1.2, "HISS": 1.3, "r²SCAN": 0.82}, "doubts_on_the_cross_section": "In HSE06 the capture releases over three times its relaxation energy, where one vibration gives far too little, and other routes usually take over. The coupling along the line is very weak, as it is where symmetry forbids it, so other vibrations, or a band just past the edge, may carry the capture. With the coupling at Ge_Zn(0) instead, HSE06 gives under 1e-24 cm².", "direct_multiphonon_cross_section_at_300_K_cm²": {"HSE06": 3.9e-23, "DD-r²SCAN": "under 1e-24", "HISS": "under 1e-24", "r²SCAN": 1.4e-19}, "in_HSE06": {"coupling_eV_per_u½Å": 0.0005, "coupling_taken_at": "Ge_Zn(+1)", "Sommerfeld_factor_at_300_K": 1.0, "coefficient_at_300_K_cm³_per_s": 5.4e-16, "cross_section_cm²": {"150 K": "under 1e-24", "450 K": 1.8e-21}, "its_activation_energy_near_300_K_eV": 0.26}}, "agreement_between_methods": {"the_level_lies": {"in the gap's lower half": "HSE06, DD-r²SCAN, HISS and r²SCAN"}, "the_lower_barrier_on_the_curves_is": {"the hole's": "HSE06, DD-r²SCAN, HISS and r²SCAN"}, "the_electron's_capture_is": {"inverted": "HSE06, DD-r²SCAN, HISS and r²SCAN"}, "the_hole's_capture_is": {"inverted": "HSE06, DD-r²SCAN, HISS and r²SCAN"}, "range_of_λ_among_the_hybrids_as_percent_of_its_mean": 11}, "atoms_in_HSE06": {"orbital_that_takes_the_carrier": "By Löwdin's projections at x = 0.5 and one k-point, which can make like atoms differ, it has 21% on Ge1 (mostly s), 16% on Te4 (mostly p), 16% on Te3 (mostly p), 16% on Te2 (mostly p) and 15% on Te1 (mostly p), and 3% on the half of the atoms that is furthest from the defect.", "bonds_and_near_distances_that_change_most_Å_from_+1_to_0": ["Te2–Ge1 2.745 → 2.853", "Te3–Ge1 2.746 → 2.853", "Te4–Ge1 2.746 → 2.853", "Te1–Ge1 2.742 → 2.844", "Zn2–Te3 2.687 → 2.634", "Zn1–Te2 2.686 → 2.634"], "columns": "atom | place at x = 0, in Å from the defect's middle | move to x = 1, in Å | moments at x = 0 and 1, in μB | Bader charges likewise", "nearest_atoms": ["Ge1 | 0.00 0.00 0.00 | 0.01 -0.01 0.01 | 0.13 0.00 | 0.52 0.54", "Te1 | -1.58 1.58 -1.58 | -0.05 0.05 -0.05 | 0.16 0.00 | -0.53 -0.62", "Te2 | 1.58 -1.58 -1.59 | 0.06 -0.06 -0.07 | 0.16 0.00 | -0.53 -0.62", "Te3 | 1.58 1.59 1.58 | 0.06 0.07 0.06 | 0.16 0.00 | -0.53 -0.62", "Te4 | -1.59 -1.58 1.58 | -0.07 -0.06 0.06 | 0.16 0.00 | -0.53 -0.62", "Zn1 | 3.10 0.04 -3.10 | 0.00 -0.03 -0.01 | 0.01 0.00 | 0.64 0.64", "Zn2 | 3.10 3.10 -0.04 | 0.00 0.01 0.03 | 0.01 0.00 | 0.64 0.64"]}, "curves_in_HSE06": {"columns": "x | Q in u½Å | the cell's energy in eV above its own minimum, of Ge_Zn(+1) | of Ge_Zn(0). Brackets mark a point that the curve leaves out, as one charge's electrons are changing their state there or before it, and a dash one that wasn't obtained.", "points": ["-3.13 | -9.60 | 2.621 | (4.222)", "-2.36 | -7.24 | 1.420 | 2.790", "-1.59 | -4.89 | 0.618 | 1.644", "-0.80 | -2.46 | 0.149 | 0.779", "0.00 | 0.00 | 0.000 | 0.235", "0.25 | 0.77 | 0.014 | 0.131", "0.50 | 1.53 | 0.054 | 0.058", "0.75 | 2.30 | 0.120 | 0.014", "1.00 | 3.07 | 0.211 | 0.000", "1.78 | 5.46 | 0.643 | 0.135", "2.65 | 8.13 | 1.370 | 0.590", "3.56 | 10.94 | (2.374) | 1.388", "4.55 | 13.98 | – | 2.585"]}, "host_crystal": {"primitive_cell_Å": ["3.0570 -3.0570 0.0000", "-3.0570 0.0000 -3.0570", "3.0570 3.0570 0.0000"], "supercell_matrix": [[-3, -6, -3], [-3, 0, 3], [-3, 0, -3]], "nearest_image_Å": 18.3, "means_over_directions_in_r²SCAN": {"optical_permittivity": 7.84, "static_permittivity": 10.5, "mean_longitudinal_optical_phonon_meV": 25}, "masses_of_one_band_and_valley_in_HSE06": {"electron": {"density_of_states": 0.12, "harmonic_mean": 0.12}, "hole": {"density_of_states": 0.73, "harmonic_mean": 0.23}}}, "run_times": ["HSE06 relaxation and search for lower electronic states in our DFT code, 3 runs (216 atoms): 35 to 43 s each on one H100.", "HSE06 in our DFT code: both charges' relaxations, the points of both curves, and the searches for lower electronic states (216 atoms): 323 s on one H100.", "HSE06 relaxation of the perfect supercell, and band edges in the primitive cell, in our DFT code (216 atoms): 14 s on one H100.", "HSE06 electron–phonon couplings with the band edges in our DFT code (216 atoms): 294 s on one H100.", "DD-r²SCAN in our DFT code: both charges' relaxations, the points of both curves, and the searches for lower electronic states (216 atoms): 831 s on one H100.", "DD-r²SCAN relaxation of the perfect supercell, and band edges in the primitive cell, in our DFT code (216 atoms): 34 s on one H100.", "HISS in our DFT code: both charges' relaxations, the points of both curves, and the searches for lower electronic states (216 atoms): 383 s on one H100.", "HISS relaxation of the perfect supercell, and band edges in the primitive cell, in our DFT code (216 atoms): 26 s on one H100.", "r²SCAN in our DFT code: both charges' relaxations, the points of both curves, and the searches for lower electronic states (216 atoms): 4,388 s on 32 vCPUs (AMD EPYC 9755).", "r²SCAN relaxation of the perfect supercell, and band edges in the primitive cell, in our DFT code (216 atoms): 102 s on 32 vCPUs (AMD EPYC 9755)."]}